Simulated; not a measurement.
{"formula": "UReB4", "space_group": "Cmmm", "property": "plasma frequency and Fermi velocity", "method": {"name": "r²SCAN", "program": "The DFT code and BoltzTraP2 26.3.1", "known_error": "In our tests on 28 metals, its plasma frequencies missed the measured ones by 13% in the median and were mostly too high, most of all in the magnets Fe and FeSn, at 1.7 and 2.6 times the measured."}, "notes": ["BoltzTraP2 interpolated the bands from 2555 irreducible k-points. The sums over the Fermi surface are at 300 K, without spin–orbit coupling. The plasma frequency is Drude's, unscreened. All electrons are taken to have one mean free path λ, which isn't calculated. Correlations that make electrons heavier are left out.", "In reality an actinide's 5f bands are much changed by spin–orbit coupling and by correlation, which are left out, so these figures are only a rough guide wherever those bands reach the Fermi level.", "These are the figures of the magnetic order that is given, and can change much with that order.", "The remaining notes are on the crystal's structure and ground state.", "A partly filled 5f shell has several states in r²SCAN, and a calculation can end in one that is up to 0.1 eV per atom above the lowest, with another gap and another ranking of the magnetic orders. In our tests, r²SCAN's volumes for metals with moments on uranium ran from 4% too small to 7% too large.", "DFT can miss strong correlation in the 5f bands of uranium, so the real states at the Fermi level may be quite different.", "r²SCAN can give a metal moments that are too large, or that the real one lacks, and can choose the wrong order."], "caution": "The crystal's structure or ground state is in some doubt; see the notes after the results.", "values": {"plasma_frequency_eV": 1.72, "rms_fermi_velocity_1e5_m_per_s": 1.88, "resistivity_times_mean_free_path_1e-16_ohm_m2": 33.8, "lowest_plasma_frequency_eV": 1.61, "highest_plasma_frequency_eV": 1.8, "resistivity_times_mean_free_path_along_best_axis_1e-16_ohm_m2": 30.5, "resistivity_times_mean_free_path_along_worst_axis_1e-16_ohm_m2": 38.5}, "structure": {"cell": {"a": 7.322, "b": 9.367, "c": 3.607}, "sites": [["U", "4i", 0, 0.2004, 0], ["Re", "4g", 0.314, 0, 0], ["B", "4h", 0.1212, 0, 0.5], ["B", "4j", 0, 0.4071, 0.5], ["B", "8q", 0.2239, 0.3417, 0.5]], "relaxed_in": "r²SCAN", "starting_structure": "a calculated one from the Materials Project"}, "ground_state": {"method": "r²SCAN", "program": "dft", "energy_above_hull_meV_per_atom": 0, "magnetic_order": "antiferromagnetic"}, "notes_on_the_results": {"notes": ["The plasma frequency is 1.80 eV along b, 1.75 along c and 1.61 along a, with a root mean square of 1.72. On their own k-mesh, these sums have 0.33 states per eV and atom at the Fermi level.", "The resistivity times λ is 30.5 × 10⁻¹⁶ Ω m² along b, 33.2 along c and 38.5 along a, with a harmonic mean of 33.8.", "The remaining notes are on the crystal's structure and ground state.", "The ground state's moments on uranium are the spins alone, without the orbital moments that spin–orbit coupling brings. The real moments on uranium, and their order, may be quite different, and in many such metals they vanish.", "Spin–orbit coupling takes the ground state's density of states at the Fermi level from 0.33 to 0.45 per eV per atom."]}, "run_times": {"this_property": ["r²SCAN single point with band energies, 14 runs (24 atoms, 384 k-points, spin-polarised): from 55 s (bands at 60 k-points) to 3.9 min (bands at 498 k-points) on 16 vCPUs, summing to 25 min.", "BoltzTraP2, band interpolation and Boltzmann transport, 5 runs (24 atoms, 18 bands): from 4 s (150 irreducible k-points) to 58 s (2,555 irreducible k-points) on 4 vCPUs, summing to 85 s.", "Together these used 6.8 vCPU-hours."]}}